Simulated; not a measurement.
{"formula": "Fr2NaVCl6", "space_group": "Fm-3m", "property": "magnetocrystalline anisotropy and orbital moments", "method": {"name": "r²SCAN with spin–orbit coupling, by second variation with a local stand-in for r²SCAN's exchange–correlation kernel in the spins' response", "program": "dft", "known_error": "On insulators with first-row d³ or high-spin d⁵ ions in our tests, it missed the measured anisotropy by up to 0.35 meV per magnetic atom."}, "notes": ["These values belong to the calculated collinear order, which may well not be the real one, and another order would have others.", "The finest k-mesh has 1,000 points, with 155 empty bands and a smearing of 0.1 eV.", "By its cubic symmetry the crystal has no anisotropy of second order.", "The remaining notes are on the crystal's structure and ground state.", "Nearly all the compounds of Fr from which the hull is built are copies of like elements' compounds, so a missing competing phase is likelier than usual.", "In our tests on five chlorides and bromides, the gap in r²SCAN with a U was up to 1.5 eV too narrow.", "r²SCAN+U+rVV10 can choose the wrong magnetic order, or give one to a crystal that really has none."], "caution": "Some of these results are doubtful; see the notes after them.", "values": {"anisotropy_constant_MJ_per_m3": null}, "structure": {"cell": {"a": 10.348}, "sites": [["Fr", "8c", 0.25, 0.25, 0.25], ["Na", "4a", 0, 0, 0], ["V", "4b", 0.5, 0.5, 0.5], ["Cl", "24e", 0.2677, 0, 0]], "relaxed_in": "r²SCAN+U+rVV10 (U = 1 eV on V)", "starting_structure": "a guess, made by putting other elements into another crystal's structure, with its cell estimated from like compounds, by learned potentials and a fit to DFT's volumes"}, "ground_state": {"method": "r²SCAN+U+rVV10", "program": "dft", "energy_above_hull_meV_per_atom": 0, "magnetic_order": "ferromagnetic", "kind_of_order_is_decided_in_this_method": false}, "notes_on_the_results": {"notes": ["The cell in which it was calculated lacks the crystal's cubic symmetry, so the constant below is only that cell's error, and isn't given as a value.", "None of the figures below is given as a value, since r²SCAN loses the gap that the crystal has in its ground state.", "Spin–orbit coupling is added to the collinear state by second variation. In r²SCAN the spin moments within atomic spheres are V 1.79 μB. This calculation leaves out the U, so its moments and gap differ from the ground state's. The net spin moment gives μ₀M = 0.08 T.", "The spins come out lying in the plane at right angles to [111]. Along [111] they cost 0.0041 meV per magnetic atom more, so K = −0.0024 MJ/m³, to within about 0.0016 from the k-points and their smearing. The order has less symmetry than the crystal, and these directions are for one of its domains.", "Orbital moments within atomic spheres, in second variation, with the spins along [111] and then along [1 −1 0], and positive where parallel to the atom's spin: V −0.071 and −0.072 μB.", "The remaining notes are on the crystal's structure and ground state.", "The magnetic order is undecided, since the lowest states are too close to rank with confidence. The spins lie 7.3 Å or more apart and hardly couple, so they would be paramagnetic at all but the lowest temperatures.", "The gap depends on the order: in r²SCAN+U+rVV10 and on the same k-points, another state, with opposed spins and no net moment, has a gap that is 0.08 eV wider."]}, "run_times": {"this_property": ["r²SCAN single point with force-theorem magnetic anisotropy, 2 runs (10 atoms, spin-polarised): 1.8 min (50 k-points) and 3.0 min (5×5×5 k-mesh) on 4 vCPUs (Intel Xeon).", "r²SCAN single point with force-theorem magnetic anisotropy (10 atoms, 5×5×5 k-mesh, 10×10×10 k-mesh for the non-self-consistent bands, spin-polarised): 73 s on 16 vCPUs (Intel Xeon).", "pymatgen, Ewald sums of magnetic dipoles: 1 s on 4 vCPUs (AMD EPYC).", "Together these used 39 vCPU-minutes."]}}